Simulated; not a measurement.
{"formula": "SrNb3O7N", "space_group": "Cm", "property": "orbital make-up of the electronic states", "method": {"name": "r²SCAN, with Löwdin's projections of the states", "program": "our DFT code", "known_error": "In our tests on 61 crystals, our DFT code and VASP agreed within 0.05 eV on a centre and 1 point on a share nine times in ten, but another choice of orbitals often changes a share by 10 to 60% of itself, and typically moves a centre by 0.1 eV, or by 0.3 for an early metal's d and 0.7 for a metal's p."}, "notes": ["Our DFT code projects the states on free atoms' orbitals, made orthogonal by Löwdin's method, and our own script averages over energy, so counts and shares are approximate.", "A shell's centre is the mean energy of the middle 80% of its filled states, over all its element's atoms, and its marks are the means around their 10% and 90% points. Its count includes its share of the bonds, so a formally empty shell has one too.", "What a shell has below the lowest energy that is counted, as in the 2s bands of N, O and F, is left out, so its count can be short.", "Energies are from the valence-band top, and states are counted down to −12 eV. A shell may have gaps between its marks, so its centre is a mean and needn't be a level. Weight in a distant band can pull a mark far out, and the centre too.", "The shares of the highest filled and the lowest empty state are means over any states that are degenerate with them. Those within 0.3 eV can differ, since a flatter band nearby can outweigh that state.", "The rest of the states lies in shells that aren't named, such as most elements' outer s, or in no orbital, as between the atoms. Most metals' empty p shells aren't projected on, so their neighbours' counts and shares take in part of that weight.", "The empty d shell of Sr is projected on for the shares, and not for the counts.", "The d shell of Sr is wide enough to take in part of the neighbours' states, so its weight in the filled states can be too high.", "The remaining notes are on the crystal's structure and ground state.", "The gap in r²SCAN is typically 20 to 30% too narrow, by our tests."], "structure": {"cell": {"a": 20.502, "b": 3.795, "c": 8.864, "beta": 90.62}, "sites": [["Sr", "2a", 0, 0, 0], ["Sr", "2a", 0.0377, 0, 0.4945], ["Nb", "2a", 0.2525, 0, 0.9746], ["Nb", "2a", 0.3844, 0, 0.2905], ["Nb", "2a", 0.3932, 0, 0.6851], ["Nb", "2a", 0.6422, 0, 0.8094], ["Nb", "2a", 0.6436, 0, 0.1831], ["Nb", "2a", 0.7778, 0, 0.4981], ["O", "2a", 0.1708, 0, 0.16], ["O", "2a", 0.3107, 0, 0.4957], ["O", "2a", 0.3162, 0, 0.1519], ["O", "2a", 0.317, 0, 0.8349], ["O", "2a", 0.4443, 0, 0.5023], ["O", "2a", 0.4545, 0, 0.1692], ["O", "2a", 0.4561, 0, 0.8273], ["O", "2a", 0.5789, 0, 0.6641], ["O", "2a", 0.5818, 0, 0.3284], ["O", "2a", 0.7223, 0, 0.6509], ["O", "2a", 0.7247, 0, 0.3379], ["O", "2a", 0.7321, 0, 0.0078], ["O", "2a", 0.8698, 0, 0.6581], ["O", "2a", 0.8715, 0, 0.3429], ["N", "2a", 0.174, 0, 0.8381], ["N", "2a", 0.5917, 0, 0.9992]], "relaxed_in": "r²SCAN", "starting_structure": "a calculated one from the Alexandria database"}, "values": {"filled_shells": {"Nb 4d": {"electrons_per_atom": 2.6, "centre_eV": -4.29, "lower_mark_eV": -6.0, "upper_mark_eV": -2.1}, "O 2p": {"electrons_per_atom": 4.9, "centre_eV": -3.35, "lower_mark_eV": -5.6, "upper_mark_eV": -1.7}, "N 2p": {"electrons_per_atom": 4.1, "centre_eV": -1.77, "lower_mark_eV": -4.3, "upper_mark_eV": -0.2}}, "shares_within_0.3_eV_of_the_valence_band_top_percent": {"N 2p": 65, "O 2p": 18, "Nb 4d": 11, "Sr 4d": 2, "the rest": 3}, "shares_within_0.3_eV_of_the_conduction_band_bottom_percent": {"Nb 4d": 90, "O 2p": 5, "N 2p": 3, "the rest": 1}, "shares_of_the_highest_filled_state_percent": {"N 2p": 64, "O 2p": 21, "Nb 4d": 10, "Sr 4d": 2, "the rest": 3}, "shares_of_the_lowest_empty_state_percent": {"Nb 4d": 93, "N 2p": 3, "O 2p": 3, "the rest": 1}}, "ground_state": {"method": "r²SCAN", "program": "our DFT code", "energy_above_hull_meV_per_atom": 104, "magnetic_order": "none"}, "run_times": {"this_property": ["Our DFT code, r²SCAN single point with density of states, 2 runs (24 atoms, 147 k-points, 1,575-point k-mesh for the density of states): 4.8 to 5.1 min each on 16 vCPUs (AMD EPYC).", "Of these, the runs added for the analysis of the shells (methods run: r²SCAN) used 82 vCPU-minutes.", "Of these, the runs added for the analysis of the band edges (methods run: r²SCAN) used 77 vCPU-minutes.", "A calculation may also rest on runs that weren't added for it."]}}